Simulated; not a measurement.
{"formula": "Hf2TeS6", "space_group": "C2/m", "property": "relaxed structure and formation energy", "method": {"name": "r²SCAN+rVV10", "program": "dft", "known_error": "On layered crystals in our tests, it missed measured formation enthalpies by 0.08 eV per atom and volumes by 1.9% on average. Its competing phases and elements may have used any of our builds. Put on one zero, their energies agreed within 0.13 meV per atom in nine of ten, but about one magnetic run in fifty ended in another state."}, "notes": ["The values with spin–orbit coupling rest on a further run, with no atom moved. All the others leave it out.", "The hull is built from a list of measured and predicted phases of these elements, in the same method. Most of those were relaxed by a learned potential and then loosely by DFT, which in a few left the potential's cell as it was.", "In our tests the cohesive energies of 22 transition metals missed by 0.4 eV per atom on average, and a compound carries its elements' errors in proportion.", "A label such as S1 counts that element's sites, in the structure's order.", "The formation energy is relative to hcp Hf, trigonal Te and orthorhombic S₈.", "Our list of phases has no other structure of this formula, so none was compared.", "The gap in r²SCAN+rVV10 is typically 20 to 30% too narrow, by our tests."], "structure": {"cell": {"a": 16.123, "b": 3.676, "c": 7.354, "beta": 102.36}, "sites": [["Hf", "4i", 0.3307, 0, 0.6625], ["Te", "2a", 0, 0, 0], ["S", "4i", 0.1673, 0, 0.0951], ["S", "4i", 0.1698, 0, 0.5785], ["S", "4i", 0.4932, 0, 0.7389]], "relaxed_in": "r²SCAN+rVV10", "before_relaxation": {"source": "a calculated one from the Alexandria database", "space_group": "C2/m", "cell": {"a": 17.395, "b": 3.698, "c": 8.128, "beta": 109.44}, "sites": [["Hf", "4i", 0.3305, 0, 0.6619], ["Te", "2a", 0, 0, 0], ["S", "4i", 0.1619, 0, 0.1141], ["S", "4i", 0.1754, 0, 0.5606], ["S", "4i", 0.4869, 0, 0.7571]]}}, "values": {"formation_energy_eV_per_atom": -1.168, "energy_above_hull_meV_per_atom": 71, "cohesive_energy_eV_per_atom": 4.98, "band_gap_eV": 1.35, "gap_is_direct": false, "least_direct_gap_eV": 1.54, "density_g_per_cm3": 5.28, "volume_Å3_per_atom": 23.65, "magnetic_order": "none", "formation_energy_with_spin_orbit_eV_per_atom": -1.161, "band_gap_with_spin_orbit_eV": 1.35, "least_direct_gap_with_spin_orbit_eV": 1.54, "dimensions_of_bonding": 2, "is_polar": false, "nearest_neighbours_Å": {"Hf–S": 2.54, "Te–S": 2.64}, "neighbours": {"Hf": "6 S (1 at 2.54, 2 at 2.55 and 3 at 2.56 Å) [HfS₆ octahedron]", "Te": "6 S at 2.64 Å [TeS₆ octahedron, angles 86 to 94°]", "S1": "2 Hf at 2.56 Å and 1 Te at 2.64 Å", "S2": "3 Hf (1 at 2.54 and 2 at 2.55 Å)", "S3": "1 Hf at 2.56 Å and 2 Te at 2.64 Å"}, "shortest_distances_of_other_pairs_Å": {"Hf–Hf": 3.63}, "lowest_mixture_of_other_formulas": [{"formula": "HfS3", "space_group": "P2_1/m", "share_of_atoms": 0.889, "formation_energy_eV_per_atom": -1.393, "structure_is_from": "the Materials Project"}, {"formula": "Te", "share_of_atoms": 0.111}], "energy_above_that_mixture_meV_per_atom": 71}, "notes_on_the_results": {"notes": ["DFT reaches this structure both by itself and after a learned potential has taken the relaxation's first steps. No distortion of lower symmetry was looked for, except any that an order of spins or orbitals brings, so the crystal may be unstable against one.", "Through its 6 S, Hf shares edges with 4 Hf and 2 Te. Through its 6 S, Te shares edges with 4 Hf and 2 Te.", "The strongest bonds, judged by their lengths, form layers, and the shortest contact between those is S–S at 3.57 Å.", "No moments survive from a start with parallel spins.", "The band gap is indirect, from a point near k = (0.11, 0.09, −0.5) to a point near k = (0.7, 0, 0). The least direct gap lies at the zone-boundary point k = (1, 0, 0). Here k is in the reciprocal axes of the conventional cell."]}, "run_times": {"relaxation_and_ground_state": ["The learned potential PET-MAD, first guess at the structure, which DFT may not use (9 atoms): 13 s on 4 vCPUs (AMD EPYC).", "r²SCAN+rVV10 single point, 3 runs (9 atoms, 36 k-points): from 10 s to 14 s (spin-polarised) on 4 vCPUs (AMD EPYC), summing to 37 s.", "r²SCAN+rVV10 relaxation, 3 runs (9 atoms): from 13 s (36 k-points, 5 steps) to 19 s (36 k-points, 7 steps) on 4 vCPUs (AMD EPYC), summing to 49 s.", "r²SCAN+rVV10 relaxation (9 atoms, 200 k-points, 4 steps): 14 s on 16 vCPUs (AMD EPYC).", "r²SCAN+rVV10 single point with band energies (9 atoms, 36 k-points, bands at 110 k-points): 9 s on 16 vCPUs (AMD EPYC).", "r²SCAN+rVV10 single point with band energies, 2 runs (9 atoms, 36 k-points): 13 s (bands at 25 k-points) and 18 s (bands at 54 k-points) on 4 vCPUs (AMD EPYC).", "r²SCAN+rVV10+SOC single point with band energies (9 atoms, 36 k-points, bands at 14 k-points): 11 s on 16 vCPUs (AMD EPYC).", "Together these used 18 vCPU-minutes."]}}